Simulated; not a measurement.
{"material": "amorphous Si₃₉Te₆₁", "family": "infrared chalcogenide glasses", "design": {"base": "Te", "second": "Si", "second_percent": 39, "third": null, "third_percent": 0, "fourth": null, "fourth_percent": 0}, "nominal_atomic_percent": {"Si": 39.0, "Te": 61.0}, "method": "One cell of this glass, which learned potentials quenched from the melt and DFT then relaxed. One cell's values scatter about the glass's. The melts were cooled under a load, which was chosen to bring six trial glasses near their measured densities. So fast a quench leaves more disorder than a real glass has, and the composition may really crystallise or unmix. VASP then calculated the cells in r²SCAN+rVV10 at one k-point, without spin. A learned potential proposes how the ions follow a strain or a field, and directions in which it slides are pinned. That can leave one cell's modulus a fifth too high. The moduli are Voigt's averages, an upper bound. Neighbours are counted within 0.4 Å of the sum of their covalent radii but not across four-membered rings, and their means are over the atoms. The mean bond length averages each kind of bond's median. The formation energy is from the elements' crystals and molecules, with no correction. The electrons' responses are plain r²SCAN's. The spectrum is of independent electrons on a finer mesh, with the empty bands raised by HSE06's shift. Tauc's line is fitted where α is 100,000 to 400,000 per cm. The index is at 1550 nm, from that spectrum alone. The index leaves out the defects' absorption, below the Tauc gap or under 0.25 eV in r²SCAN. A nearly gapless cell's index can be a fifth from the others'.", "check_against_measurements": {"summary": "Against measurements on chalcogenide films and glasses, this method's mean error, and its root-mean-square error in a change, were: density 3% low and 4% (32 cases, and 1 with no value); Young's modulus 14% low and 20% (32 cases); index 7% high and 11% (18 cases); dielectric constant κ 4% high and 24% (8 cases, and 2 with no value); Tauc gap 22% low and 29% (27 cases). Over amorphous materials of all sorts, they were 1% high and 2% for 50 bond lengths, and 1% high and 13% for 53 coordination numbers. Between like materials the Tauc gap did no better than predicting no change. There were too few cases to judge dielectric constant κ. No formation energy or thermal conductivity was compared.", "properties": {"density": {"bar": "met", "least_change_taken_as_resolved": "10%"}, "Young's modulus": {"bar": "missed, with an error in a change of 20%, against a bar of 13% and 44% for predicting no change", "least_change_taken_as_resolved": "22%"}, "refractive index": {"bar": "missed, with an error in a change of 11%, against a bar of 3.5% and 22% for predicting no change", "least_change_taken_as_resolved": "13%"}, "mean bond length": {"bar": "missed, with an error in a change of 2.7% among films, against a bar of 2% and 22% for predicting no change", "least_change_taken_as_resolved": "4%"}, "mean coordination number": {"bar": "missed, with an error in a change of 13% (15% among films), against a bar of 10% and 69% for predicting no change", "least_change_taken_as_resolved": "17%"}}, "failed": {"Tauc gap, between like materials": "an error in a change of 29%, against a bar of 9% and 24% for predicting no change"}}, "atoms_in_the_cell": {"Si": 39, "Te": 61}, "density_g_per_cm3": 4.357, "youngs_modulus_gpa": 24.378, "mean_coordination": 2.78, "mean_bond_length_angstrom": 2.517, "formation_energy_ev_per_atom": 0.009, "static_dielectric_constant": 10.353, "refractive_index": 2.95, "tauc_gap_ev": 1.328, "bulk_modulus_gpa": 16.735, "shear_modulus_gpa": 9.695, "electronic_dielectric_constant": 8.257, "hse06_gap_between_levels_at_gamma_ev": 1.308, "failures": [], "structure_from_the_learned_potential": {"cubic_cell_side_angstrom": 15.024, "positions_angstrom": {"Si": [[12.405, 14.711, 4.566], [13.675, 5.036, 4.044], [4.916, 9.153, 5.365], [14.259, 6.558, 0.703], [13.234, 5.613, 7.614], [2.936, 14.879, 9.788], [13.877, 13.683, 6.061], [4.599, 0.597, 3.297], [4.581, 2.183, 0.506], [0.217, 11.423, 12.058], [5.249, 3.528, 12.716], [14.175, 12.037, 1.392], [5.36, 12.391, 11.292], [4.526, 3.353, 9.201], [6.363, 13.006, 9.28], [0.286, 10.328, 0.166], [4.707, 7.801, 1.858], [0.242, 11.896, 8.364], [10.846, 1.97, 12.708], [9.908, 9.913, 9.97], [0.754, 13.991, 9.297], [8.542, 9.151, 1.837], [11.268, 13.832, 2.664], [11.624, 2.907, 1.376], [10.172, 2.31, 4.326], [0.921, 8.233, 1.157], [3.677, 9.304, 3.353], [12.289, 3.164, 3.614], [0.271, 12.262, 4.8], [12.011, 6.896, 1.515], [5.354, 7.263, 8.456], [6.134, 9.231, 9.51], [8.955, 13.257, 11.865], [6.839, 2.485, 5.862], [4.348, 5.646, 9.898], [11.416, 3.695, 9.427], [1.857, 13.064, 3.277], [6.575, 7.555, 4.973], [6.874, 10.999, 8.094]], "Te": [[10.264, 5.053, 1.16], [1.676, 11.077, 6.479], [10.888, 11.642, 11.592], [7.34, 6.437, 7.112], [13.665, 4.691, 9.908], [9.457, 12.497, 3.83], [10.8, 8.931, 0.597], [1.355, 8.343, 3.656], [3.74, 2.897, 2.766], [1.847, 6.129, 9.84], [6.659, 8.375, 0.314], [10.462, 0.495, 6.051], [12.865, 2.159, 14.333], [14.453, 13.782, 11.489], [0.124, 5.004, 6.081], [5.334, 5.946, 3.476], [2.786, 14.765, 4.814], [12.512, 7.252, 3.97], [8.847, 8.328, 4.183], [14.251, 5.546, 13.4], [11.636, 1.327, 10.387], [5.862, 11.427, 5.81], [11.999, 12.923, 0.398], [12.994, 8.149, 7.573], [9.341, 10.676, 7.643], [14.878, 0.535, 7.503], [9.877, 1.035, 2.044], [8.192, 3.905, 4.173], [4.652, 14.364, 7.999], [9.244, 0.155, 13.542], [5.357, 5.997, 12.168], [8.233, 2.209, 7.824], [8.468, 14.31, 9.644], [3.009, 7.222, 0.06], [3.416, 8.001, 7.045], [7.067, 12.119, 13.116], [8.012, 11.618, 1.69], [4.528, 3.305, 6.616], [11.14, 4.303, 6.989], [0.705, 7.495, 12.059], [6.71, 3.299, 14.758], [0.116, 4.595, 2.03], [11.846, 8.246, 10.082], [9.938, 4.366, 12.828], [4.17, 10.228, 10.752], [9.292, 4.718, 10.203], [3.011, 2.761, 13.652], [13.617, 9.882, 13.34], [4.91, 14.713, 0.959], [3.67, 11.57, 2.234], [6.704, 0.254, 4.638], [8.035, 8.616, 11.059], [0.604, 14.084, 1.384], [3.718, 14.144, 12.076], [13.427, 11.073, 3.606], [6.223, 2.264, 10.725], [2.082, 11.383, 13.771], [2.264, 2.336, 9.796], [14.074, 1.449, 3.928], [0.511, 10.053, 9.98], [12.839, 12.06, 7.677]]}}, "structure_relaxed_by_dft": {"cubic_cell_side_angstrom": 15.014, "positions_angstrom": {"Si": [[12.41, 14.748, 4.546], [13.648, 5.052, 3.978], [4.837, 9.055, 5.354], [14.158, 6.65, 0.66], [13.341, 5.588, 7.612], [2.92, 14.794, 9.746], [13.839, 13.683, 6.061], [4.557, 0.548, 3.35], [4.524, 2.145, 0.531], [0.425, 11.641, 12.087], [5.286, 3.484, 12.71], [14.09, 12.026, 1.4], [5.342, 12.21, 11.365], [4.596, 3.328, 9.243], [6.279, 12.804, 9.313], [0.271, 10.392, 0.159], [4.632, 7.837, 1.79], [0.2, 11.922, 8.381], [10.735, 2.002, 12.697], [10.022, 9.937, 9.903], [0.717, 14.03, 9.255], [8.474, 9.172, 1.803], [11.264, 13.878, 2.653], [11.655, 2.881, 1.33], [10.2, 2.325, 4.296], [0.831, 8.298, 1.123], [3.596, 9.269, 3.351], [12.315, 3.161, 3.566], [0.2, 12.229, 4.809], [11.939, 6.89, 1.532], [5.352, 7.191, 8.469], [6.197, 9.081, 9.589], [8.919, 13.258, 11.831], [6.892, 2.423, 5.902], [4.333, 5.615, 9.913], [11.419, 3.726, 9.419], [1.802, 13.026, 3.315], [6.482, 7.472, 4.884], [6.834, 10.841, 8.118]], "Te": [[10.233, 5.003, 1.193], [1.564, 10.999, 6.479], [10.92, 11.743, 11.487], [7.257, 6.341, 7.019], [13.769, 4.477, 9.842], [9.49, 12.511, 3.86], [10.732, 8.925, 0.59], [1.285, 8.311, 3.628], [3.573, 2.791, 2.766], [1.835, 6.132, 9.813], [6.558, 8.5, 0.253], [10.491, 0.565, 6.074], [12.83, 2.146, 14.243], [14.484, 13.916, 11.495], [0.182, 5.02, 5.974], [5.296, 5.906, 3.295], [2.775, 14.674, 4.889], [12.429, 7.235, 3.998], [8.769, 8.239, 4.107], [13.937, 5.899, 13.29], [11.459, 1.335, 10.365], [5.845, 11.297, 5.808], [11.961, 12.96, 0.367], [13.379, 8.129, 7.611], [9.287, 10.567, 7.583], [14.824, 0.579, 7.473], [9.849, 1.048, 2.023], [8.215, 3.892, 4.212], [4.497, 13.961, 7.962], [9.136, 0.161, 13.5], [5.358, 5.959, 12.179], [8.322, 2.267, 7.847], [8.306, 14.236, 9.602], [2.911, 7.317, 15.001], [3.382, 7.959, 7.103], [7.116, 12.075, 13.143], [7.973, 11.647, 1.755], [4.554, 3.116, 6.676], [11.134, 4.448, 6.999], [0.539, 7.693, 11.865], [6.666, 3.286, 14.819], [0.07, 4.649, 1.914], [12.174, 8.552, 10.06], [9.863, 4.422, 12.843], [4.486, 9.814, 11.316], [9.44, 4.991, 10.202], [3.019, 2.705, 13.619], [13.736, 10.027, 13.184], [4.858, 14.665, 0.999], [3.63, 11.544, 2.278], [6.727, 0.235, 4.596], [8.223, 8.57, 11.017], [0.522, 14.091, 1.466], [3.72, 14.037, 12.036], [13.341, 11.056, 3.609], [6.332, 2.248, 10.746], [2.159, 11.523, 13.928], [2.343, 2.292, 9.809], [14.119, 1.502, 4.012], [1.238, 10.413, 10.044], [12.777, 12.05, 7.674]]}}, "run_times": ["melt and quench on a learned NEP in LAMMPS, and an anneal on PET-MAD-S 1.6, 6 runs (100 atoms): 604 to 713 s each on 4 vCPUs (AMD EPYC).", "r²SCAN+rVV10 relaxation in VASP, 6 runs (100 atoms): 422 to 816 s each on 16 vCPUs (AMD EPYC, Intel Xeon).", "r²SCAN response to a field in VASP, 4 runs (100 atoms): 1,151 to 1,958 s each on 16 vCPUs (AMD EPYC, Intel Xeon).", "r²SCAN+rVV10 force constants in VASP, 4 runs (100 atoms): 496 to 1,152 s each on 16 vCPUs (AMD EPYC, Intel Xeon).", "r²SCAN+rVV10 elastic constants in VASP, 6 runs (100 atoms): 764 to 1,088 s each on 16 vCPUs (AMD EPYC, Intel Xeon).", "HSE06 levels in VASP, 4 runs (100 atoms): 130 to 234 s each on 16 vCPUs (AMD EPYC, Intel Xeon).", "r²SCAN optical spectrum in VASP, 4 runs (100 atoms): 434 to 732 s each on 16 vCPUs (AMD EPYC, Intel Xeon)."]}